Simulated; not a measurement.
{"material": "amorphous Ge₄₁Se₅₉", "family": "selector and phase-change alloys", "design": {"base": "Se", "second": "Ge", "second_percent": 41, "third": null, "third_percent": 0, "fourth": null, "fourth_percent": 0}, "nominal_atomic_percent": {"Ge": 41.0, "Se": 59.0}, "method": "A learned potential (a NEP) cooled 6 melts of about 100 atoms (starting temperature 1200 K) at 0.7 K/ps, under 0.3 GPa, and another, PET-MAD, annealed them. r²SCAN+rVV10 then relaxed each glass's atoms and volume at 0 K. The melts were cooled under a load, which was chosen to bring six trial glasses near their measured densities. So fast a quench leaves more disorder than a real glass has, and the composition may really crystallise or unmix. VASP then calculated the cells in r²SCAN+rVV10 at one k-point, without spin. A cell counts as relaxed if no force is over 0.15 eV/Å. A learned potential proposes how the ions follow a strain or a field, and directions in which it slides are pinned. That can leave one cell's modulus a fifth too high. The moduli are Voigt's averages, an upper bound. Neighbours are counted within 0.4 Å of the sum of their covalent radii but not across four-membered rings, and their means are over the atoms. The mean bond length averages each kind of bond's median. The formation energy is from the elements' crystals and molecules, whose runs had their own cutoff and k-meshes, with no correction. The electrons' responses are plain r²SCAN's. The spectrum is of independent electrons on a finer mesh, with the empty bands raised by HSE06's shift. Tauc's line is fitted where α is 100,000 to 400,000 per cm. The index is at 1550 nm, from that spectrum alone. The index leaves out the defects' absorption, below the Tauc gap or under 0.25 eV in r²SCAN. A nearly gapless cell's index can be a fifth from the others'.", "check_against_measurements": {"summary": "Against measurements on chalcogenide films and glasses, this method's mean error, and its root-mean-square error in a change, were: density 3% low and 4% (32 cases, and 1 with no value); Young's modulus 14% low and 20% (32 cases); index 7% high and 11% (18 cases); dielectric constant κ 4% high and 24% (8 cases, and 2 with no value); Tauc gap 22% low and 29% (27 cases). Over amorphous materials of all sorts, they were 1% high and 2% for 50 bond lengths, and 1% high and 13% for 53 coordination numbers. Between like materials the Tauc gap did no better than predicting no change. There were too few cases to judge dielectric constant κ. No formation energy or thermal conductivity was compared.", "properties": {"density": {"bar": "met", "least_change_taken_as_resolved": "10%"}, "Young's modulus": {"bar": "missed, with an error in a change of 20%, against a bar of 13% and 44% for predicting no change", "least_change_taken_as_resolved": "22%"}, "refractive index": {"bar": "missed, with an error in a change of 11%, against a bar of 3.5% and 22% for predicting no change", "least_change_taken_as_resolved": "13%"}, "mean bond length": {"bar": "missed, with an error in a change of 2.7% among films, against a bar of 2% and 22% for predicting no change", "least_change_taken_as_resolved": "4%"}, "mean coordination number": {"bar": "missed, with an error in a change of 13% (15% among films), against a bar of 10% and 69% for predicting no change", "least_change_taken_as_resolved": "17%"}}, "failed": {"Tauc gap, between like materials": "an error in a change of 29%, against a bar of 9% and 24% for predicting no change"}}, "remarks": ["Tauc's line is fitted to the cells' mean r²SCAN spectrum of independent electrons, raised by that much, where α is 100,000 to 400,000 cm⁻¹."], "density_g_per_cm3": {"mean": 4.482, "standard_error": 0.02, "cells": 6}, "youngs_modulus_gpa": {"mean": 21.218, "standard_error": 0.813, "cells": 6}, "refractive_index": {"mean": 2.873, "standard_error": 0.02, "cells": 4}, "static_dielectric_constant": {"mean": 13.565, "standard_error": 0.401, "cells": 4}, "tauc_gap_ev": {"mean": 1.258, "standard_error": 0.059, "cells": 4}, "mean_coordination": {"mean": 2.79, "standard_error": 0.007, "cells": 6}, "mean_bond_length_angstrom": {"mean": 2.423, "standard_error": 0.004, "cells": 6}, "formation_energy_ev_per_atom": {"mean": -0.171, "standard_error": 0.001, "cells": 6}, "reuss_lower_bound_on_youngs_modulus_gpa": 18.939, "neighbours": {"Ge": {"Ge": {"number": 0.301, "median_distance_angstrom": 2.56}, "Se": {"number": 3.252, "median_distance_angstrom": 2.416}}, "Se": {"Ge": {"number": 2.26, "median_distance_angstrom": 2.416}}}, "spectrum": {"note": "Near and below the gap it includes the defect states that so fast a quench leaves.", "photon_energy_ev": [0.3, 0.8, 1.3, 1.8, 2.3, 2.8, 3.3, 3.8, 4.3], "epsilon_2": [0.0, 0.0, 0.111, 1.691, 3.875, 5.246, 7.055, 8.292, 9.398]}, "notes_on_the_results": {"remarks": ["HSE06's highest filled and lowest empty levels at Γ, which may be a defect's, lie 1.26, 1.44, 1.59, 1.44 eV apart in the cells. It puts the six levels on each side of the gap 0.47 eV further apart, on average, than r²SCAN does.", "The cells' own indices are 2.912, 2.895, 2.821, 2.865, and those cells' mean density is 4.507 g/cm³."]}, "run_times": ["melt and quench on a learned NEP in LAMMPS, and an anneal on PET-MAD-S 1.6, 6 runs (100 atoms): 1,104 to 1,152 s each on 4 vCPUs (AMD EPYC).", "r²SCAN+rVV10 relaxation in VASP, 6 runs (100 atoms): 402 to 2,076 s each on 16 vCPUs (AMD EPYC, Intel Xeon).", "r²SCAN response to a field in VASP, 4 runs (100 atoms): 1,313 to 1,705 s each on 16 vCPUs (AMD EPYC).", "r²SCAN+rVV10 force constants in VASP, 4 runs (100 atoms): 468 to 787 s each on 16 vCPUs (AMD EPYC).", "r²SCAN+rVV10 elastic constants in VASP, 6 runs (100 atoms): 638 to 1,880 s each on 16 vCPUs (AMD EPYC, Intel Xeon).", "HSE06 levels in VASP, 4 runs (100 atoms): 142 to 211 s each on 16 vCPUs (AMD EPYC).", "r²SCAN optical spectrum in VASP, 4 runs (100 atoms): 346 to 645 s each on 16 vCPUs (AMD EPYC, Intel Xeon)."]}